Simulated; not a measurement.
{"formula": "SrPd2GaAl", "space_group": "P4/nmm", "property": "orbital make-up of the electronic states", "method": {"name": "r²SCAN, with Löwdin's projections of the states", "program": "our DFT code", "known_error": "In our tests on 61 crystals, our DFT code and VASP agreed within 0.05 eV on a centre and 1 point on a share nine times in ten, but another choice of orbitals often changes a share by 10 to 60% of itself, and typically moves a centre by 0.1 eV, or by 0.3 for an early metal's d and 0.7 for a metal's p."}, "notes": ["Our DFT code projects the states on free atoms' orbitals, made orthogonal by Löwdin's method, and our own script averages over energy, so counts and shares are approximate.", "A shell's centre is the mean energy of the middle 80% of its filled states, over all its element's atoms, and its marks are the means around their 10% and 90% points. Its count includes its share of the bonds, so a formally empty shell has one too.", "Energies are from the Fermi level, and states are counted down to −12 eV, or −17 for Ga 4s, Ga 4p and Al 3p. A shell may have gaps between its marks, so its centre is a mean and needn't be a level. Weight in a distant band can pull a mark far out, and the centre too.", "Densities of states are of both spins, and are converged to about 5%, except beside narrow peaks and in dips. Those at the Fermi level are averaged over about 0.1 eV, so beside a steep edge they take in its tail.", "The rest of the states lies in shells that aren't named, such as most elements' outer s, or in no orbital, as between the atoms. Most metals' empty p shells aren't projected on, so their neighbours' counts and shares take in part of that weight.", "The empty d shell of Sr is projected on for the shares, and not for the counts.", "The d shell of Sr is wide enough to take in part of the neighbours' states, so its weight at the Fermi level can be too high."], "structure": {"origin_choice": 2, "cell": {"a": 4.505, "c": 9.855}, "sites": [["Sr", "2c", 0.25, 0.25, 0.2483], ["Pd", "2a", 0.75, 0.25, 0], ["Pd", "2c", 0.25, 0.25, 0.6267], ["Ga", "2b", 0.75, 0.25, 0.5], ["Al", "2c", 0.25, 0.25, 0.8835]], "relaxed_in": "r²SCAN", "starting_structure": "a calculated one from the Open Quantum Materials Database"}, "values": {"filled_shells": {"Pd 4d": {"electrons_per_atom": 9.4, "centre_eV": -3.49, "lower_mark_eV": -4.7, "upper_mark_eV": -2.4}, "Ga 4s": {"electrons_per_atom": 1.3, "centre_eV": -6.25, "lower_mark_eV": -8.4, "upper_mark_eV": -1.5}, "Ga 4p": {"electrons_per_atom": 2.2, "centre_eV": -2.72, "lower_mark_eV": -6.3, "upper_mark_eV": -0.3}, "Al 3p": {"electrons_per_atom": 2.2, "centre_eV": -2.63, "lower_mark_eV": -4.8, "upper_mark_eV": -0.4}}, "states_at_the_fermi_level_per_eV_per_atom": 0.46, "mean_states_per_eV_per_atom_in_ranges_from_the_fermi_level": {"−1.5 to 0 eV": 0.39, "−0.3 to 0 eV": 0.48, "0 to 0.3 eV": 0.44, "0 to 1.5 eV": 0.44}, "shares_at_the_fermi_level_percent": {"Ga 4p": 27, "Al 3p": 22, "Sr 4d": 20, "Pd 4d": 18, "Ga 4s": 2, "the rest": 12}, "states_at_the_fermi_level_per_eV_per_atom_of_its_element": {"Sr 4d": 0.45, "Pd 4d": 0.2, "Ga 4s": 0.048, "Ga 4p": 0.61, "Al 3p": 0.49}}, "ground_state": {"method": "r²SCAN", "program": "our DFT code", "energy_above_hull_meV_per_atom": 43, "magnetic_order": "none"}, "notes_on_the_results": {"notes": ["Within 1.5 eV of the Fermi level the density of states, per eV and atom and averaged over about 0.1 eV, is highest (0.52) at +0.65 eV. Within 1.5 eV of the Fermi level it is lowest (0.25) at −1.05 eV."]}, "run_times": {"this_property": ["Our DFT code, r²SCAN single point with density of states, 2 runs (10 atoms, 256 k-points, 1,575-point k-mesh for the density of states): 18 to 19 s each on 16 vCPUs (AMD EPYC).", "Of these, the runs added for the analysis of the shells (methods run: r²SCAN) used 5.1 vCPU-minutes.", "Of these, the runs added for the analysis of the Fermi level (methods run: r²SCAN) used 4.8 vCPU-minutes.", "A calculation may also rest on runs that weren't added for it."]}}